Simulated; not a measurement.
{"formula": "TlThF5", "space_group": "P2_1/c", "property": "spin–orbit splittings at the band edges", "method": {"name": "r²SCAN with spin–orbit coupling", "program": "dft", "known_error": "In our tests on 11 semiconductors with no atom heavier than tellurium, r²SCAN's split-off energies were typically 5% under the measured ones (in Carrier and Wei, arXiv:cond-mat/0403409), while its gaps are usually too narrow, and its spin splittings have had only one test against measurement (Sakano et al., arXiv:1205.3005)."}, "notes": ["The bands, and so the gap, were made self-consistent with spin–orbit coupling, with no atom moved.", "The crystal has an inversion, which with time reversal keeps every level twofold, so no band's spins are split.", "Coordinates of k are in the reciprocal axes of the conventional cell.", "The remaining notes are on the crystal's structure and ground state.", "Without spin–orbit coupling, the gap in r²SCAN of a halide of Tl or Pb is typically about 10% too narrow.", "With spin–orbit coupling a gap in r²SCAN is usually too narrow, so it needn't be nearer the real one than the gap without."], "structure": {"cell": {"a": 8.086, "b": 7.209, "c": 8.951, "beta": 117.8}, "sites": [["Tl", "4e", 0.0781, 0.1306, 0.3475], ["Th", "4e", 0.415, 0.6556, 0.6379], ["F", "4e", 0.1048, 0.683, 0.5025], ["F", "4e", 0.328, 0.1393, 0.2136], ["F", "4e", 0.3349, 0.0786, 0.9271], ["F", "4e", 0.342, 0.5211, 0.1413], ["F", "4e", 0.364, 0.7037, 0.8751]], "relaxed_in": "r²SCAN", "starting_structure": "a calculated one from the Materials Project"}, "values": {"r²SCAN_gap_without_the_coupling_eV": 5.19, "r²SCAN_gap_with_the_coupling_eV": 4.9, "valence_top_at": "zone-boundary point k = (0.5, 0, 0)", "conduction_bottom_at": "near k = (0.12, 0, −0.54)", "valence_spin_splitting_meV": 0, "valence_spin_splitting_coefficient_α_eV_Å": 0, "conduction_spin_splitting_meV": 0, "conduction_spin_splitting_coefficient_α_eV_Å": 0}, "ground_state": {"method": "r²SCAN", "program": "dft", "energy_above_hull_meV_per_atom": 0, "magnetic_order": "none"}, "notes_on_the_results": {"notes": ["Without the coupling, neither edge is a threefold level that lies clear of the other bands, so no split-off energy is given."]}, "run_times": {"this_property": ["r²SCAN+SOC single point with band energies (28 atoms, 24 k-points, with a search for the band edges over many further k-points): 30 s on 16 vCPUs (AMD EPYC)."]}}